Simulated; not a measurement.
{"formula": "PbHfBr6", "space_group": "C2/m", "property": "orbital make-up of the electronic states", "method": {"name": "r²SCAN+rVV10, with Löwdin's projections of the states", "program": "our DFT code", "known_error": "In our tests on 61 crystals, our DFT code and VASP agreed within 0.05 eV on a centre and 1 point on a share nine times in ten, but another choice of orbitals often changes a share by 10 to 60% of itself, and typically moves a centre by 0.1 eV, or by 0.3 for an early metal's d and 0.7 for a metal's p."}, "notes": ["Our DFT code projects the states on free atoms' orbitals, made orthogonal by Löwdin's method, and our own script averages over energy, so counts and shares are approximate.", "A shell's centre is the mean energy of the middle 80% of its filled states, over all its element's atoms, and its marks are the means around their 10% and 90% points. Its count includes its share of the bonds, so a formally empty shell has one too.", "Energies are from the valence-band top, and states are counted down to −17 eV. A shell may have gaps between its marks, so its centre is a mean and needn't be a level. Weight in a distant band can pull a mark far out, and the centre too.", "The shares of the highest filled and the lowest empty state are means over any states that are degenerate with them. Those within 0.3 eV can differ, since a flatter band nearby can outweigh that state.", "The rest of the states lies in shells that aren't named, such as most elements' outer s, or in no orbital, as between the atoms. Most metals' empty p shells aren't projected on, so their neighbours' counts and shares take in part of that weight.", "These states are calculated without spin–orbit coupling, which would split Br 4p, Hf 5d and Pb 6p.", "The remaining notes are on the crystal's structure and ground state.", "The gap of a halide in r²SCAN+rVV10 is typically 25 to 35% too narrow, by our tests.", "With spin–orbit coupling a gap in r²SCAN+rVV10 is usually too narrow, so it needn't be nearer the real one than the gap without."], "structure": {"cell": {"a": 7.058, "b": 11.395, "c": 6.878, "beta": 106.67}, "sites": [["Pb", "2a", 0, 0, 0], ["Hf", "2d", 0, 0.5, 0.5], ["Br", "4i", 0.2489, 0, 0.7109], ["Br", "8j", 0.205, 0.3354, 0.7339]], "relaxed_in": "r²SCAN+rVV10", "starting_structure": "a calculated one from the Alexandria database"}, "values": {"filled_shells": {"Pb 6s": {"electrons_per_atom": 2.0, "centre_eV": -6.51, "lower_mark_eV": -7.9, "upper_mark_eV": -0.9}, "Pb 6p": {"electrons_per_atom": 1.3, "centre_eV": null, "lower_mark_eV": null, "upper_mark_eV": -1.4}, "Hf 5d": {"electrons_per_atom": 2.5, "centre_eV": null, "lower_mark_eV": null, "upper_mark_eV": -1.5}, "Br 4p": {"electrons_per_atom": 5.3, "centre_eV": -1.72, "lower_mark_eV": -3.3, "upper_mark_eV": -0.5}}, "shares_within_0.3_eV_of_the_valence_band_top_percent": {"Br 4p": 85, "Pb 6s": 11, "Hf 5d": 2, "Pb 6p": 1, "the rest": 1}, "shares_within_0.3_eV_of_the_conduction_band_bottom_percent": {"Hf 5d": 70, "Br 4p": 14, "Pb 6p": 11, "the rest": 5}, "shares_of_the_highest_filled_state_percent": {"Br 4p": 83, "Pb 6s": 16, "the rest": 1}, "shares_of_the_lowest_empty_state_percent": {"Hf 5d": 67, "Pb 6p": 24, "Br 4p": 4, "the rest": 5}}, "ground_state": {"method": "r²SCAN+rVV10", "program": "our DFT code", "energy_above_hull_meV_per_atom": 31, "magnetic_order": "none"}, "notes_on_the_results": {"notes": ["Part of Pb 6p lies far down, among the s bands, which pull its lower mark down to −14.0 eV, and can pull its centre too, which comes out at −4.19 eV, so neither is given as a value.", "Part of Hf 5d lies far down, among the s bands, which pull its lower mark down to −12.0 eV, and can pull its centre too, which comes out at −3.32 eV, so neither is given as a value."]}, "run_times": {"this_property": ["Our DFT code, r²SCAN+rVV10 single point with density of states (8 atoms, 100 k-points, 900-point k-mesh for the density of states): 32 s on 16 vCPUs (Intel Xeon)."]}}